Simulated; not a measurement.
{"formula": "YCo2Zn9", "space_group": "I4_1/amd", "property": "magnetic ground state among collinear orders", "method": {"name": "r²SCAN", "program": "dft", "known_error": "On metals of V to Ni other than oxides and halides in our tests, it told rightly whether a magnet has a net moment or is an antiferromagnet in 82 of 96, made strong magnets' net moments 14% too large on average, and gave moments to 13 of 22 that have no magnetic order. Its competing phases and elements may have used any of our builds. Put on one zero, their energies agreed within 0.13 meV per atom in nine of ten, but about one magnetic run in fifty ended in another state."}, "notes": ["The moments are spins alone, and a site's is that within a sphere whose radius is about 0.4 of its atom's shortest bond.", "r²SCAN puts the magnetic metals Cr, Fe and Co too low in energy beside many of their compounds, so one that has been made can seem unstable, most of all where that element is among its competing phases.", "Plain r²SCAN's moments in the antiferromagnetic metals that we tested were about right where the measured ones are large, but 1 to 2 μB too high where those are about 2 μB or less. Plain r²SCAN also gives moments, small or large, to many metals that have no magnetic order."], "caution": "Some of these results are doubtful; see the notes after them.", "values": {"magnetic_order": "antiferromagnetic", "kind_of_order_is_decided_in_this_method": true, "net_moment_μB_per_formula_unit": 0.0, "site_moments_μB": {"Co": [1.56, -1.56]}, "list_of_orders": [{"order": "the ground state's order (spins opposed in all of the Co–Co pairs at 4.01 Å and none at 5.16 Å)", "energy_meV_per_magnetic_atom": -43}, {"order": "spins opposed in half of the Co–Co pairs at 4.01 Å and all at 5.16 Å", "energy_meV_per_magnetic_atom": -30}, {"order": "spins opposed in half of the Co–Co pairs at 4.01 Å and half at 5.16 Å", "energy_meV_per_magnetic_atom": -30}, {"order": "spins opposed in 3/4 of the Co–Co pairs at 4.01 Å and 1/4 at 5.16 Å", "energy_meV_per_magnetic_atom": -29}, {"order": "parallel spins", "energy_meV_per_magnetic_atom": 0}]}, "structure": {"origin_choice": 2, "cell": {"a": 10.292, "c": 6.663}, "sites": [["Y", "4a", 0, 0.75, 0.125], ["Co", "8d", 0, 0, 0.5], ["Zn", "4b", 0, 0.25, 0.375], ["Zn", "32i", 0.1217, 0.0447, 0.1856]], "relaxed_in": "r²SCAN", "starting_structure": "a calculated one from the Alexandria database"}, "ground_state": {"method": "r²SCAN", "program": "dft", "energy_above_hull_meV_per_atom": 54}, "notes_on_the_results": {"notes": ["By their coarse meshes of k-points, the list's energies can be several meV off.", "Spins are opposed in all of the Co–Co pairs at 4.00 Å and in none at 5.15 Å. The spins form alternating (100) layers, 2.6 Å apart.", "This is the lowest state found from 11 collinear starts. The list's distances and energies, per Co, are from rougher runs with fewer k-points, on the structure relaxed from parallel spins. With the two compared states relaxed and with the full k-points, this state lies 44 meV per Co below parallel spins. The list leaves out further states, from −23 up."]}}